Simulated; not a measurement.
{"step": "CH3N* → CH2N* + H*", "face": "Ti₅Si₃(0001)", "about": "Part of a network of reactions for the thermal atomic layer deposition of Ti5Si3 on itself. The slab was cut from the crystal at rev-vdW-DF2's lattice (a = 7.444, c = 5.105 Å), and is 7.7 Å thick, with its lowest 53% of atoms held and Si and Ti outermost. In rev-vdW-DF2 it had the lowest surface energy of 13 endings of 3 low-index faces that aren't polar, each in its smallest cell, at chemical potentials midway between those of the film's equilibria with its two neighbouring solids. It's a magnet in rev-vdW-DF2, with up to 0.3 μB on an atom, and the learned potentials that proposed its structures take no spin. In rev-vdW-DF2's tests of this slab with Cl, CO and an adatom, a finer k-mesh than the energies' moved an energy of adsorption by up to 0.005 eV (0.2%), and more held layers by 0.08 eV (3.8%), where the percentages are of those energies' mean size. The moments lie in the slab's held underside, and the calculated crystal has none. They vary by a few μB a cell with the method and the k-mesh, at little cost in energy. r²SCAN+rVV10 would make the clean slab a stronger magnet, and 10 meV an atom lower than without spin, but that state isn't used.", "method": "Plane-wave PAW DFT in our DFT code. rev-vdW-DF2 made the structures and vibrations, from starts that learned potentials proposed, and r²SCAN+rVV10, optB88-vdW and RPBE are single points on those structures. optB88-vdW is close kin to rev-vdW-DF2, so their agreement shows little, and RPBE has no dispersion, so it binds large fragments too weakly. A star marks what is adsorbed. Each fragment is alone in its cell on a clean face, where a film that grows is crowded and rough. Energies are electronic, with no zero-point energy unless they say so. The slab is Ti54Si36, with its lowest 48 atoms held, in a cell of 1.44 nm² by 22.5 Å, with a dipole correction. Its k-mesh is 2×2 shifted for structures and 3×3 shifted for energies, which are extrapolated from a Gaussian smearing of 0.2 eV. Each energy had a search for lower electronic states. rev-vdW-DF2's also tested for a magnet, and the other methods have spin only where it found one. Wavenumbers are with the slab held still, so by the reduced mass the stretch of a bond to one of its atoms is too low, by up to about half where that atom is much the lighter. Reactants and products are each at their lowest found, and apart, from runs that aren't among those timed here. Atoms count as bonded within 1.22 times the sum of their covalent radii plus 0.1 Å, and hollows of different stacking aren't told apart.", "search": "The learned potential PET-MAD began 18 scans and 40 guesses with the bonds half made, and refined the lowest, which it also tried at 24 other places. Another learned potential climbed from 32 copies of the lowest tops. DFT tried 3 of the lowest paths, and a lower one may exist. Moves between sites and conformers are taken to be faster than the step. One calculator jumped between all these structures, which is the likely cause of any warning on its trajectory's energy.", "known_errors": ["Against 15 barriers of small molecules on Ru, Rh, Ir and NiAl, derived from measurements (three are those of functionals that match molecular beams, one of them RPBE), the mean absolute error was 0.41 eV (46% of the mean size) in rev-vdW-DF2, 0.50 (55%) in r²SCAN+rVV10, 0.35 (39%) in optB88-vdW and 0.16 (18%) in RPBE. On average rev-vdW-DF2 put the 7 from the gas 0.56 eV (77%) too low, the 5 splittings on the surface 0.29 eV (31%) too low and the 3 recombinations 0.28 eV (22%) too high. In rev-vdW-DF2, 29 differences between them of over 0.2 eV (0.87 on average) were 58% off, and 86% had the right sign. So rev-vdW-DF2 missed our pass mark (0.2 eV and 25%, with differences under 50% off and 85% right in sign). RPBE met it. Trends between faces are barely tested. No measured case had a halogen, a precursor or a large ligand, or was on Mo or a silicide.", "A random 162 steps were searched again on PET-MAD alone, about three times as hard and from another seed. In rev-vdW-DF2 its top was over 0.1 eV lower (about 14% of a typical barrier) in 24, and that much higher in 11. Only 10 of the lower ones were converged saddles that lead to the products, and those were at most 0.5 eV lower.", "As a test of the program alone, VASP made r²SCAN+rVV10 single points on the same structures for 1099 steps of smaller fragments without spin. Its barriers differed from our DFT code's by a mean 0.004 eV (0.6% of their mean size), and by at most 0.03."], "outcome": "The top is a saddle that was converged on DFT's forces, with a negative curvature along its mode. DFT relaxations from its two sides gave the structures before and after it. Those could stop at 0.05 eV/Å, so either may be a shelf and no true minimum.", "top_above_the_reactants_eV": {"rev-vdW-DF2": 0.8, "r²SCAN+rVV10": 0.87, "optB88-vdW": 0.85, "RPBE": 0.84, "range": "0.07 eV, 8% of their mean size (0.07 eV without RPBE)"}, "reaction_energy_eV": {"rev-vdW-DF2": -0.65, "r²SCAN+rVV10": -0.69, "optB88-vdW": -0.64, "RPBE": -0.57, "range": "0.12 eV, 19% of their mean size (0.05 eV without RPBE)", "signs": "agree"}, "rates": {"about": "By transition-state theory, at kT/h over the highest in free energy of the top and the two sides, with no tunnelling, diffusion or count of equivalent paths. Where two fragments meet, a constant is per site, and is to be multiplied by both coverages. The adsorbate's atoms vibrate harmonically on a rigid slab, with imaginary modes and those under 50 cm⁻¹ raised to that, which understates the entropy of what is loosely bound.", "°C": [200, 300, 400], "forward": {"rev-vdW-DF2_zero_point_change_to_the_top_eV": -0.14, "rev-vdW-DF2_prefactor_over_the_top_at_300_°C_per_s": "3.3e+12", "log10_rate_constant_per_s": {"rev-vdW-DF2": [5.4, 6.7, 7.6], "r²SCAN+rVV10": [4.8, 6.2, 7.2], "optB88-vdW": [5.0, 6.3, 7.3], "RPBE": [5.0, 6.4, 7.3], "range": [0.6, 0.5, 0.4], "range_without_RPBE": [0.6, 0.5, 0.4]}}, "backward": {"rev-vdW-DF2_zero_point_change_to_the_top_eV": -0.02, "rev-vdW-DF2_prefactor_over_the_top_at_300_°C_per_s": "6.0e+12", "log10_rate_constant_per_s": {"rev-vdW-DF2": [-2.5, 0.2, 2.1], "r²SCAN+rVV10": [-3.5, -0.7, 1.4], "optB88-vdW": [-2.8, -0.1, 1.9], "RPBE": [-2.1, 0.6, 2.4], "range": [1.4, 1.3, 1.0], "range_without_RPBE": [1.0, 0.9, 0.7]}}}, "in_rev-vdW-DF2": {"apart": {"CH3N*": "C to 1 Ti; H to 1 Ti; N to 3 Ti", "CH2N*": "C to 1 Ti; N to 3 Ti", "H*": "H to 3 Ti"}, "along_the_path": {"before": {"eV_against_the_top_on_the_structures_mesh": -0.81, "parting_C1–H4_Å": 1.15, "bonded": "C to 1 Ti; H to 1 Ti; N to 3 Ti"}, "top": {"eV_against_the_top_on_the_structures_mesh": 0.0, "parting_C1–H4_Å": 1.69, "bonded": "C to 1 Ti; H to 1 Si and 1 Ti; N to 3 Ti"}, "after": {"eV_against_the_top_on_the_structures_mesh": -0.12, "parting_C1–H4_Å": 2.22, "bonded": "C to 1 Ti; H to 1 Si and 1 Ti; N to 3 Ti"}}, "at_the_top": {"bonds_to_the_slab_Å": {"C1–Ti(s)": [2.31], "H4–Si(s)": [1.84], "H4–Ti(s)": [1.85], "N5–Ti(s)": [1.99, 2.02, 2.13]}, "own_bonds_Å": {"C1–H2": 1.1, "C1–H3": 1.1, "C1–N5": 1.39}, "bader_charge_e": "not given, as its basins were doubtful", "work_function_eV": {"clean": 4.54, "with_it": 4.36}, "d_band_centre_of_the_bonded_atoms_when_clean_eV": 0.95, "moment_of_the_cell_μB": {"clean": 2.07, "with_it": 2.66}, "largest_move_of_a_slab_atom_Å": 0.27, "wavenumbers_cm-1": "822i 212 270 364 366 460 645 783 1011 1086 1170 1411 1456 2926 2999", "structure_Å": "C1 0.00 0.00 1.96; H2 -0.84 0.18 2.65; H3 0.90 -0.35 2.48; H4 -1.15 -0.99 1.24; N5 0.16 0.87 0.90; Ti(s) 0.12 -1.00 -0.11; Si(s) -2.40 -0.77 -0.09; Ti(s) -1.36 1.67 -0.17; Ti(s) 1.66 1.63 -0.16"}}, "doubts": ["Some of these results are doubtful; see the notes after them."], "notes_on_the_results": {"doubts": ["CH3N* has no spin in r²SCAN+rVV10, which would make the slab a stronger magnet. Its energy includes rev-vdW-DF2's change with spin less the clean slab's, of -0.02 eV.", "CH3N* had the program's warning on its electronic state: unconfirmed state.", "CH2N* has no spin in r²SCAN+rVV10, which would make the slab a stronger magnet. Its energy includes rev-vdW-DF2's change with spin less the clean slab's, of -0.01 eV.", "CH2N* had the program's warning on its electronic state: unconfirmed state.", "H* has no spin in r²SCAN+rVV10, which would make the slab a stronger magnet. Its energy includes rev-vdW-DF2's change with spin less the clean slab's, of -0.03 eV.", "H* had the program's warning on its electronic state: changed order, unconfirmed state.", "The top has no spin in r²SCAN+rVV10, which would make the slab a stronger magnet. Its energy includes rev-vdW-DF2's change with spin less the clean slab's, of -0.02 eV.", "The top had the program's warning on its electronic state: changed order, unconfirmed state."]}, "run_times": ["a search for a fragment's poses with the learned potential PET-MAD (95 atoms): 304 s on 16 vCPUs (Intel Xeon).", "a search for a step's saddles with the learned potential PET-MAD (95 atoms): 833 s on 16 vCPUs (Intel Xeon).", "rev-vdW-DF2 search for a saddle and its ends in our DFT code, with the learned potential PET-MAD choosing the steps, 2 runs (95 atoms): 1,222 to 4,303 s each on 16 vCPUs (Intel Xeon).", "rev-vdW-DF2 relaxation of a slab in our DFT code (90 atoms): 360 s on 16 vCPUs (AMD EPYC).", "rev-vdW-DF2 single point on a slab in our DFT code, with a search for lower electronic states, 5 runs (90 to 95 atoms): 50 to 2,891 s each on 16 vCPUs (AMD EPYC, Intel Xeon).", "r²SCAN+rVV10 single point on a slab in our DFT code, with a search for lower electronic states, 2 runs (90 to 95 atoms): 187 to 380 s each on 16 vCPUs (AMD EPYC, Intel Xeon).", "optB88-vdW single point on a slab in our DFT code, with a search for lower electronic states, 2 runs (90 to 95 atoms): 1,603 to 2,218 s each on 16 vCPUs (Intel Xeon).", "RPBE single point on a slab in our DFT code, with a search for lower electronic states, 2 runs (90 to 95 atoms): 636 to 799 s each on 16 vCPUs (AMD EPYC).", "searches for saddles and their ends with a learned potential, and not DFT (95 atoms): 46 s on one shared H100.", "rev-vdW-DF2 force constants of an adsorbate by finite differences in our DFT code (95 atoms): 2,247 s on 16 vCPUs (Intel Xeon)."]}